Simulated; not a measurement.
{"material": "amorphous Hf₆₆Si₂₁Al₁₃ oxide", "family": "amorphous high-κ oxides", "design": {"base": "Hf", "second": "Si", "second_percent": 21, "third": "Al", "third_percent": 13, "fourth": null, "fourth_percent": 0, "nitrogen": 0}, "nominal_atomic_percent": {"Al": 4.43, "Hf": 22.49, "O": 65.93, "Si": 7.16}, "method": "One cell of this glass, which learned potentials quenched from the melt and DFT then relaxed. One cell's values scatter about the glass's. Springs kept the hot anions from pairing. So fast a quench leaves more disorder than a real glass has, and the composition may really crystallise or unmix. VASP then calculated the cells in r²SCAN+rVV10 at one k-point, without spin. A cell counts as relaxed if no force is over 0.15 eV/Å. A learned potential proposes how the ions follow a strain or a field, and directions in which it slides are pinned. That can leave one cell's modulus a fifth too high. The moduli are Voigt's averages, an upper bound. Neighbours are counted within 1.32 times the cation's usual distance to its three nearest anions, and their means are over the cations. The mean bond length averages each kind of bond's median. The formation energy is from the elements' crystals and molecules, whose runs had their own cutoff and k-meshes, with no correction. The electrons' responses are plain r²SCAN's. The spectrum is of independent electrons on a finer mesh, with the empty bands raised by HSE06's shift. Tauc's line is fitted where α is 30,000 to 200,000 per cm, and no gap is given where it ends well below the cells' lowest transitions. The index is at 633 nm, from ε∞ in a finite field, with that spectrum's dispersion.", "check_against_measurements": {"summary": "Against measurements on dense films and bulk glasses of oxides and oxynitrides, this method's mean error, and its root-mean-square error in a change, were: density 1% low and 5% (45 cases); Young's modulus 18% low and 21% (29 cases); index 1% high and 3% (34 cases); dielectric constant κ 3% low and 37% (76 cases); Tauc gap 13% low and 23% (31 cases, and 1 with no value). Over amorphous materials of all sorts, they were 1% high and 2% for 50 bond lengths, and 1% high and 13% for 53 coordination numbers. No formation energy or thermal conductivity was compared.", "properties": {"density": {"bar": "met", "least_change_taken_as_resolved": "12%"}, "Young's modulus": {"bar": "missed, with an error in a change of 21% (23% among films), against a bar of 11% and 64% for predicting no change", "least_change_taken_as_resolved": "26%"}, "refractive index": {"bar": "missed, with an error in a change of 4.1% among films, against a bar of 3.5% and 19% for predicting no change", "least_change_taken_as_resolved": "7%"}, "dielectric constant κ": {"bar": "missed, with an error in a change of 37% (45% among films), against a bar of 15% and 90% for predicting no change", "least_change_taken_as_resolved": "57%"}, "Tauc gap": {"bar": "missed, with an error in a change of 23%, against a bar of 9% and 39% for predicting no change", "least_change_taken_as_resolved": "26%"}, "mean bond length": {"bar": "missed, with an error in a change of 2.7% among films, against a bar of 2% and 22% for predicting no change", "least_change_taken_as_resolved": "4%"}, "mean coordination number": {"bar": "missed, with an error in a change of 13% (15% among films), against a bar of 10% and 69% for predicting no change", "least_change_taken_as_resolved": "17%"}}}, "atoms_in_the_cell": {"Al": 4, "Hf": 22, "O": 64, "Si": 7}, "density_g_per_cm3": 7.182, "youngs_modulus_gpa": 129.207, "mean_coordination": 5.303, "mean_bond_length_angstrom": 1.982, "formation_energy_ev_per_atom": -3.484, "static_dielectric_constant": 12.445, "refractive_index": 1.919, "tauc_gap_ev": 5.721, "bulk_modulus_gpa": 106.238, "shear_modulus_gpa": 49.798, "electronic_dielectric_constant": 3.591, "hse06_gap_between_levels_at_gamma_ev": 5.104, "failures": [], "structure_from_the_learned_potential": {"cubic_cell_side_angstrom": 10.676, "positions_angstrom": {"Al": [[8.318, 8.964, 5.011], [4.147, 2.668, 5.096], [9.899, 8.396, 7.632], [4.65, 8.351, 10.225]], "Hf": [[0.331, 3.895, 3.707], [1.136, 10.543, 9.264], [2.92, 6.813, 2.502], [1.202, 1.566, 6.501], [2.798, 9.819, 1.307], [7.153, 9.303, 8.173], [6.287, 5.417, 2.186], [0.255, 7.011, 4.666], [5.761, 0.696, 10.266], [0.741, 4.618, 8.48], [6.551, 3.22, 7.479], [8.255, 7.829, 0.302], [9.074, 1.756, 9.081], [1.434, 2.829, 0.533], [5.774, 7.438, 5.109], [2.946, 9.4, 4.578], [2.421, 7.664, 7.554], [8.561, 5.54, 6.33], [5.8, 0.083, 3.398], [4.199, 0.363, 6.957], [8.451, 2.027, 5.174], [4.291, 4.011, 9.805]], "O": [[3.69, 10.547, 2.9], [10.528, 0.876, 7.924], [1.847, 6.4, 0.896], [3.496, 4.243, 5.331], [6.39, 8.474, 9.945], [7.629, 0.427, 9.546], [8.423, 5.915, 10.198], [6.1, 5.73, 4.066], [0.842, 9.014, 7.947], [1.899, 8.581, 2.798], [7.618, 4.052, 1.612], [4.149, 7.842, 3.916], [7.914, 7.193, 5.328], [9.684, 4.53, 7.619], [5.563, 10.589, 8.274], [10.439, 3.642, 1.671], [1.411, 5.717, 3.56], [9.88, 5.219, 4.725], [5.29, 2.405, 9.269], [1.839, 7.764, 5.439], [4.758, 10.352, 5.132], [7.061, 5.269, 7.936], [2.276, 4.154, 9.953], [0.033, 2.487, 5.128], [3.696, 7.601, 9.006], [0.837, 6.664, 9.172], [1.079, 10.47, 4.756], [9.035, 3.01, 3.474], [6.167, 8.335, 6.868], [2.192, 5.619, 7.265], [9.89, 8.635, 4.002], [7.011, 7.077, 1.679], [10.537, 0.111, 2.343], [2.944, 1.465, 5.53], [10.167, 7.521, 0.766], [4.485, 4.381, 7.82], [4.587, 2.639, 3.405], [5.237, 2.176, 6.396], [10.183, 7.003, 6.589], [1.529, 3.216, 7.36], [6.031, 0.655, 1.502], [7.728, 3.366, 9.373], [1.88, 0.879, 0.362], [6.862, 1.44, 4.291], [6.815, 9.131, 4.072], [8.84, 8.378, 9.023], [5.897, 5.071, 10.395], [10.1, 0.261, 10.342], [2.081, 3.245, 2.576], [3.804, 2.814, 0.81], [2.509, 0.752, 8.103], [1.496, 8.894, 10.548], [7.529, 3.846, 5.79], [8.057, 1.82, 7.238], [4.287, 6.593, 6.34], [3.974, 8.021, 1.167], [3.216, 9.315, 6.668], [4.16, 5.003, 2.139], [10.67, 2.981, 9.783], [8.747, 1.689, 1.118], [4.156, 10.097, 10.452], [8.389, 9.64, 1.286], [8.71, 9.379, 6.721], [9.108, 0.134, 4.6]], "Si": [[3.706, 3.407, 2.325], [8.86, 3.111, 1.877], [9.396, 0.157, 1.137], [3.637, 5.158, 6.628], [7.365, 4.975, 9.552], [10.436, 10.218, 3.878], [0.879, 7.321, 0.001]]}}, "structure_relaxed_by_dft": {"cubic_cell_side_angstrom": 10.671, "positions_angstrom": {"Al": [[8.314, 8.96, 5.02], [4.151, 2.654, 5.092], [9.906, 8.38, 7.642], [4.653, 8.348, 10.228]], "Hf": [[0.334, 3.886, 3.707], [1.136, 10.54, 9.259], [2.915, 6.815, 2.516], [1.206, 1.552, 6.494], [2.79, 9.816, 1.304], [7.167, 9.309, 8.178], [6.275, 5.411, 2.191], [0.246, 7.0, 4.672], [5.755, 0.705, 10.257], [0.743, 4.607, 8.471], [6.546, 3.216, 7.481], [8.247, 7.825, 0.314], [9.076, 1.766, 9.066], [1.439, 2.834, 0.536], [5.774, 7.447, 5.102], [2.942, 9.411, 4.576], [2.424, 7.663, 7.539], [8.559, 5.52, 6.326], [5.798, 0.077, 3.39], [4.207, 0.359, 6.957], [8.446, 2.034, 5.172], [4.274, 4.023, 9.791]], "O": [[3.69, 10.542, 2.895], [10.531, 0.872, 7.916], [1.854, 6.399, 0.902], [3.493, 4.23, 5.321], [6.395, 8.475, 9.944], [7.625, 0.441, 9.531], [8.422, 5.917, 10.193], [6.107, 5.727, 4.075], [0.851, 9.011, 7.942], [1.892, 8.585, 2.796], [7.629, 4.072, 1.606], [4.144, 7.848, 3.912], [7.92, 7.186, 5.334], [9.679, 4.478, 7.596], [5.556, 10.572, 8.285], [10.443, 3.659, 1.66], [1.407, 5.714, 3.565], [9.873, 5.206, 4.723], [5.282, 2.417, 9.261], [1.837, 7.757, 5.43], [4.766, 10.346, 5.126], [7.063, 5.268, 7.932], [2.263, 4.156, 9.938], [0.025, 2.487, 5.143], [3.689, 7.603, 9.008], [0.818, 6.652, 9.17], [1.073, 10.466, 4.754], [9.044, 2.997, 3.464], [6.178, 8.361, 6.849], [2.184, 5.615, 7.251], [9.887, 8.63, 4.011], [6.984, 7.078, 1.683], [10.526, 0.112, 2.34], [2.948, 1.445, 5.513], [10.159, 7.509, 0.786], [4.488, 4.388, 7.808], [4.591, 2.628, 3.4], [5.233, 2.171, 6.401], [10.184, 6.981, 6.604], [1.544, 3.208, 7.351], [6.027, 0.674, 1.497], [7.722, 3.365, 9.373], [1.88, 0.88, 0.358], [6.855, 1.44, 4.289], [6.82, 9.126, 4.068], [8.846, 8.378, 9.035], [5.886, 5.069, 10.389], [10.093, 0.26, 10.33], [2.076, 3.236, 2.592], [3.787, 2.831, 0.808], [2.519, 0.744, 8.096], [1.487, 8.888, 10.544], [7.516, 3.837, 5.785], [8.049, 1.813, 7.23], [4.279, 6.597, 6.326], [3.971, 8.016, 1.172], [3.215, 9.311, 6.656], [4.147, 5.008, 2.163], [10.67, 2.978, 9.777], [8.746, 1.699, 1.108], [4.159, 10.092, 10.454], [8.373, 9.641, 1.285], [8.726, 9.369, 6.726], [9.098, 0.135, 4.607]], "Si": [[3.7, 3.407, 2.332], [8.868, 3.122, 1.867], [9.387, 0.163, 1.127], [3.632, 5.156, 6.615], [7.357, 4.976, 9.554], [10.422, 10.212, 3.875], [0.875, 7.315, 0.004]]}}, "run_times": ["melt and quench on the learned potential PET-MAD-S 1.6 (with VASP's single points, to correct its pressure), 6 runs (97 to 102 atoms): 5,017 to 14,080 s each on 4 vCPUs (AMD EPYC).", "r²SCAN+rVV10 relaxation in VASP, 6 runs (97 to 102 atoms): 255 to 573 s each on 16 vCPUs (AMD EPYC, Intel Xeon).", "r²SCAN response to a field in VASP, 4 runs (97 to 102 atoms): 669 to 1,142 s each on 16 vCPUs (AMD EPYC, Intel Xeon).", "r²SCAN+rVV10 force constants in VASP, 4 runs (97 to 102 atoms): 450 to 733 s each on 16 vCPUs (AMD EPYC).", "r²SCAN+rVV10 elastic constants in VASP, 6 runs (97 to 102 atoms): 831 to 1,490 s each on 16 vCPUs (AMD EPYC, Intel Xeon).", "HSE06 levels in VASP, 4 runs (97 to 102 atoms): 144 to 270 s each on 16 vCPUs (AMD EPYC, Intel Xeon).", "r²SCAN optical spectrum in VASP, 4 runs (97 to 102 atoms): 358 to 741 s each on 16 vCPUs (AMD EPYC, Intel Xeon)."]}